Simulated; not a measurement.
{"formula": "Hg2ReO5", "space_group": "P-1", "property": "band gap", "method": {"name": "HSE06, without phonons or spin–orbit coupling, but for the values that name the coupling", "program": "dft", "known_error": "In our tests on 25 oxides of early transition metals to which it gave 2 to 4 eV, HSE06 missed the measured gap, mostly an edge of absorption, by 0.4 eV on average, and was usually too wide."}, "notes": ["The change that spin–orbit coupling makes to the gap is from HSE06 made self-consistent with it.", "Coordinates of k are in the reciprocal axes of the conventional cell."], "values": {"band_gap_eV": 2.4, "gap_type": "indirect", "valence_top_at": "zone-boundary point k = (0.5, −0.5, 0.5)", "conduction_bottom_at": "zone-boundary point k = (0, 0, 0.5)", "least_direct_gap_eV": 2.6, "least_direct_gap_at": "zone-boundary point k = (0, 0, 0.5)", "band_gap_with_spin_orbit_eV": 2.4, "least_direct_gap_with_spin_orbit_eV": 2.61}, "structure": {"cell": {"a": 7.762, "b": 8.936, "c": 8.973, "alpha": 113.8, "beta": 90.5, "gamma": 101.75}, "sites": [["Hg", "1a", 0, 0, 0], ["Hg", "1e", 0.5, 0.5, 0], ["Hg", "2i", 0.1239, 0.0669, 0.3891], ["Hg", "2i", 0.1485, 0.6868, 0.0304], ["Hg", "2i", 0.1986, 0.3024, 0.6745], ["Re", "2i", 0.2215, 0.5007, 0.3579], ["Re", "2i", 0.4085, 0.9626, 0.7668], ["O", "2i", 0.0257, 0.8777, 0.1469], ["O", "2i", 0.113, 0.6175, 0.2905], ["O", "2i", 0.1225, 0.2897, 0.2482], ["O", "2i", 0.207, 0.5526, 0.5639], ["O", "2i", 0.2434, 0.4754, 0.9282], ["O", "2i", 0.247, 0.9118, 0.6106], ["O", "2i", 0.3113, 0.9271, 0.9273], ["O", "2i", 0.4399, 0.5373, 0.3193], ["O", "2i", 0.4378, 0.1573, 0.3049], ["O", "2i", 0.4898, 0.8259, 0.1696]], "relaxed_in": "r²SCAN+rVV10", "starting_structure": "a calculated one from the Materials Project"}, "ground_state": {"method": "r²SCAN+rVV10", "program": "dft", "energy_above_hull_meV_per_atom": 6, "band_gap_eV": 1.68, "band_gap_with_spin_orbit_eV": 1.68, "magnetic_order": "none"}, "run_times": {"this_property": ["HSE06 single point with band energies (32 atoms, 18 k-points, bands at 6 k-points): 37 s on 32 vCPUs (AMD EPYC).", "HSE06 single point with band energies (32 atoms, 8 k-points, bands at 2 k-points): 36 s on 16 vCPUs (AMD EPYC).", "HSE06+SOC single point with band energies (32 atoms, 8 k-points, bands at 2 k-points): 2.8 min on 32 vCPUs (AMD EPYC).", "Together these used 2.0 vCPU-hours."]}}